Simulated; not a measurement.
{"formula": "TiIrZn2", "space_group": "Pmmn", "property": "plasma frequency and Fermi velocity", "method": {"name": "r²SCAN", "program": "The DFT code and BoltzTraP2 26.3.1", "known_error": "In our tests on 28 metals, its plasma frequencies missed the measured ones by 13% in the median and were mostly too high, most of all in the magnets Fe and FeSn, at 1.7 and 2.6 times the measured."}, "notes": ["BoltzTraP2 interpolated the bands from 300 irreducible k-points. The sums over the Fermi surface are at 300 K, without spin–orbit coupling. The plasma frequency is Drude's, unscreened. All electrons are taken to have one mean free path λ, which isn't calculated. Correlations that make electrons heavier are left out."], "structure": {"origin_choice": 2, "cell": {"a": 4.393, "b": 5.498, "c": 4.715}, "sites": [["Ti", "2a", 0.25, 0.25, 0.1269], ["Ir", "2b", 0.25, 0.75, 0.1664], ["Zn", "4e", 0.25, 0.5072, 0.6528]], "relaxed_in": "r²SCAN", "starting_structure": "a calculated one from the Alexandria database"}, "values": {"plasma_frequency_eV": 3.78, "rms_fermi_velocity_1e5_m_per_s": 4.38, "resistivity_times_mean_free_path_1e-16_ohm_m2": 16.0, "lowest_plasma_frequency_eV": 2.99, "highest_plasma_frequency_eV": 4.2, "resistivity_times_mean_free_path_along_best_axis_1e-16_ohm_m2": 13.9, "resistivity_times_mean_free_path_along_worst_axis_1e-16_ohm_m2": 21.9}, "ground_state": {"method": "r²SCAN", "program": "dft", "energy_above_hull_meV_per_atom": 5, "magnetic_order": "none"}, "notes_on_the_results": {"notes": ["The plasma frequency is 4.20 eV along b, 4.04 along a and 2.99 along c, with a root mean square of 3.78. On their own k-mesh, these sums have 0.41 states per eV and atom at the Fermi level.", "The resistivity times λ is 13.9 × 10⁻¹⁶ Ω m² along b, 14.2 along a and 21.9 along c, with a harmonic mean of 16.0."]}, "run_times": {"this_property": ["r²SCAN single point with band energies (8 atoms, 360 k-points, bands at 112 k-points): 23 s on 4 vCPUs (AMD EPYC).", "r²SCAN single point with band energies, 2 runs (8 atoms, 360 k-points): 9 s (bands at 300 k-points) and 10 s (bands at 320 k-points) on 16 vCPUs (AMD EPYC).", "BoltzTraP2, band interpolation and Boltzmann transport, 2 runs (8 atoms, 5 bands): 6 s (112 irreducible k-points) and 8 s (300 irreducible k-points) on 4 vCPUs (Intel Xeon).", "Together these used 7.5 vCPU-minutes."]}}